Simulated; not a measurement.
{"formula": "TiPdAuGa", "space_group": "F-43m", "property": "Mössbauer parameters", "of": {"nucleus": "197Au"}, "method": {"name": "r²SCAN", "program": "dft", "known_error": "In our tests on ten salts, and no alloy, its splittings missed the measured ones by 0.4 mm/s on average, and by as much where they were small."}, "notes": ["The parameters are for atoms at rest. They are calculated with harder PAW data than usual. Velocities are for the γ ray of 77.3 keV.", "The line was fitted to shifts from −1.47 to +2.45 mm/s, so one outside that range may be further off.", "The values leave out spin–orbit coupling."], "values": {"sites": {"Au": {"isomer_shift_mm_per_s": null, "quadrupole_splitting_mm_per_s": 0}}}, "structure": {"cell": {"a": 6.313}, "sites": [["Ti", "4a", 0, 0, 0], ["Pd", "4c", 0.25, 0.25, 0.25], ["Au", "4d", 0.75, 0.75, 0.75], ["Ga", "4b", 0.5, 0.5, 0.5]], "relaxed_in": "r²SCAN", "starting_structure": "a calculated one from the Alexandria database"}, "ground_state": {"method": "r²SCAN", "program": "dft", "energy_above_hull_meV_per_atom": 100, "magnetic_order": "none"}, "notes_on_the_results": {"notes": ["At Au the isomer shift comes out as +4.00 mm/s.", "By Löwdin's projections, Au's d orbitals hold 9.55 electrons. These counts move charge from anions to cations, so they compare only between sites with like neighbours, and to about 0.03 electron.", "The isomer shift is against a source in Pt, from the density at the nucleus by a straight line that is fitted to the measured shifts of 12 sites. It misses those by nearly a fifth of their range, so the shift isn't given as a value."]}, "run_times": {"this_property": ["r²SCAN single point with electric field gradients, 2 runs (4 atoms, 800 eV cutoff): 27 s (18×18×18 k-mesh) and 80 s (25×25×25 k-mesh) on 4 vCPUs (AMD EPYC).", "r²SCAN single point (4 atoms, 15×15×15 k-mesh): 15 s on 4 vCPUs (AMD EPYC).", "Together these used 8.1 vCPU-minutes."]}}